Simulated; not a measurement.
{"formula": "Eu3SnI8", "space_group": "R-3m", "property": "refractive index and optical absorption", "method": {"name": "r²SCAN+rVV10 by independent particles, moved to HSE06's gap, without excitons, local fields, phonons or spin–orbit coupling", "program": "dft", "known_error": "In our test on PbTe, whose gap spin–orbit coupling nearly closes, this method falsely made it a solar cell of 28% efficiency."}, "notes": ["Spin–orbit coupling, which is left out, may change the gap and this spectrum.", "The onsets share the error of HSE06's gap. In our tests on three rock-salt chalcogenides of divalent europium, HSE06's gap was 1 to 1.5 eV narrower than the measured one, and we have no test on its other compounds.", "Coordinates of k are in the reciprocal axes of the conventional cell.", "The remaining notes are on the crystal's structure and ground state.", "r²SCAN can make the volume of a compound of divalent Eu 5% too small.", "r²SCAN puts europium's filled 4f states too high, so the real gap may be much wider than r²SCAN's.", "The ground state's two gaps alone don't show whether spin–orbit coupling has inverted the bands.", "With spin–orbit coupling a gap in r²SCAN+rVV10 is usually too narrow, unless the bands are inverted, so it needn't be nearer the real one than the gap without.", "r²SCAN+rVV10 can choose the wrong magnetic order, or give one to a crystal that really has none."], "caution": "Some of these results are doubtful; see the notes after them.", "structure": {"cell": {"a": 4.6, "c": 84.051}, "sites": [["Eu", "3a", 0, 0, 0], ["Eu", "6c", 0, 0, 0.4173], ["Sn", "3b", 0, 0, 0.5], ["I", "6c", 0, 0, 0.062], ["I", "6c", 0, 0, 0.1453], ["I", "6c", 0, 0, 0.2275], ["I", "6c", 0, 0, 0.3114]], "relaxed_in": "r²SCAN+rVV10", "starting_structure": "a calculated one, made by putting other elements into a structure from the Materials Project or the Crystallography Open Database and relaxing it with the learned potential PET-OMat"}, "values": {"refractive_index_at_long_wavelengths": 2.04, "electronic_permittivity": 4.17, "refractive_index_at_589_nm": 2.15, "refractive_index_at_589_nm_by_polarisation": {"across c": 2.19, "along c": 2.08}, "birefringence_at_long_wavelengths": 0.079, "birefringence_at_589_nm": 0.111, "abbe_number": null, "onset_of_direct_absorption_at_1_per_μm_eV": 2.75, "onset_above_band_gap_eV": 0.7, "onset_of_direct_absorption_at_10_per_μm_eV": 4.93, "direct_absorption_at_589_nm_per_μm": 0.13, "efficiency_of_an_ideal_solar_cell_0.5_μm_thick_by_direct_absorption_percent": 8.1}, "ground_state": {"method": "r²SCAN+rVV10", "program": "dft", "energy_above_hull_meV_per_atom": 10, "magnetic_order": "ferromagnetic", "kind_of_order_is_decided_in_this_method": false}, "notes_on_the_results": {"notes": ["Spin–orbit coupling takes much of r²SCAN+rVV10's gap, so this spectrum, which lacks it, may be far from the real one.", "Every transition is moved up by 1.78 eV, which makes the least direct gap 2.06 eV, as in HSE06. That is also its band gap.", "The transition across r²SCAN+rVV10's least direct gap, at the zone-boundary point k = (0, 0, 1.5), is forbidden or nearly so: its Kane energy 2|p|²/m is under 0.01 eV. The first transition at that point whose mean Kane energy is 1 eV or more lies 1.74 eV higher.", "Direct absorption that is under 1 per μm, but can still matter in a thick piece, begins at the least direct gap of 2.06 eV.", "Some polarisation reaches 1 per μm at 2.75 eV, and at 2.83 eV all of them do, a spread of 0.09 eV. By axis, it is first reached at 2.75 eV across c and 2.83 eV along c.", "Up to 9 eV, the mean ε₂, smoothed by 0.1 eV, has peaks of 1.1 at 3.0 eV, 5.0 at 6.1 eV and 6.1 at 6.8 eV.", "Light of 589 nm lies above the direct gap, so the index there is the real part of a complex one, which we haven't tested and which can change fast with the wavelength. The mean index rises by 0.1052 from 656 to 486 nm, for an Abbe number of 10.9, which doesn't count, since the crystal absorbs at or near those wavelengths.", "Sunlight (AM1.5G) offers 13.4 mA/cm² above the band gap of 2.06 eV, of which a film 500 nm thick on a mirror, with no reflection at its front, absorbs 5.1. With only the radiative loss of a perfect absorber with that gap, a film's efficiency would be 8.1%. That is as uncertain as the absorption near the edge.", "The shift exceeds the gap that it corrects, so the strength of the absorption near the edge is uncertain. Where that absorption is strong, the index is uncertain too, even at long wavelengths. In a magnet one shift for all transitions is crude, and those within an ion's own shell, which colour many such crystals, are missing. Local fields would lower the index and the absorption most for light polarised perpendicular to its layers. In our tests on four layered semiconductors, that index less the one within the layers was 0.2 to 0.6 too high, so a large birefringence may be half the real one, and a small one many times too small or of the wrong sign. If p, d or f levels of I form a band edge, spin–orbit coupling mixes them, which can brighten a weak or forbidden transition, though not one that parity forbids, and can shrink the spread between polarisations. r²SCAN+rVV10 misplaces the f levels of Eu, so the transitions from or to them are unreliable.", "The remaining notes are on the crystal's structure and ground state.", "The magnetic order is undecided, since the lowest states are too close to rank with confidence."]}, "run_times": {"this_property": ["HSE06 single point with band energies (12 atoms, 25 k-points, bands at 4 k-points, spin-polarised): 3.2 min on 16 vCPUs (Intel Xeon).", "r²SCAN+rVV10 single point with independent-particle optics (12 atoms, 128 k-points, 232 bands, k·p interpolation between the k-points, spin-polarised): 1.7 min on 16 vCPUs (Intel Xeon).", "r²SCAN+rVV10 single point with independent-particle optics (12 atoms, 128 k-points, 1 k-point for the optics, 54 empty bands, spin-polarised): 81 s on 16 vCPUs (Intel Xeon).", "Together these used 99 vCPU-minutes."]}}